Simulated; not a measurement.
{"formula": "K4IO6", "space_group": "R-3c", "property": "band gap", "method": {"name": "HSE06, without phonons or spin–orbit coupling", "program": "dft", "known_error": "We have no test on such magnets, and in our tests on 44 magnetic insulators of 3d metals HSE06 missed the measured gap by 0.7 eV on average."}, "notes": ["The least direct gap is taken within one spin.", "HSE06 with spin–orbit coupling isn't set up here for magnets.", "Spin–orbit coupling, which is left out, may change this gap.", "Coordinates of k are in the reciprocal axes of the conventional cell.", "The remaining notes are on the crystal's structure and ground state.", "Without a U, r²SCAN can turn an insulating oxide or halide with moments into a metal.", "r²SCAN can give a metal moments that are too large, or that the real one lacks, and can choose the wrong order."], "caution": "The crystal's structure or ground state is in some doubt; see the notes after the results.", "values": {"band_gap_eV": 0.76, "gap_type": "indirect, but nearly direct", "valence_top_at": "zone-boundary point k = (0, 0.5, 1)", "conduction_bottom_at": "Γ", "least_direct_gap_eV": 0.78, "least_direct_gap_at": "Γ", "band_gap_with_spin_orbit_eV": null, "sizes_of_the_largest_moments_within_atomic_spheres_μB": {"O": 0.16}}, "structure": {"cell": {"a": 10.2, "c": 13.001}, "sites": [["K", "6a", 0, 0, 0.25], ["K", "18e", 0.3488, 0, 0.25], ["I", "6b", 0, 0, 0], ["O", "36f", 0.0167, 0.159, 0.4165]], "relaxed_in": "r²SCAN", "starting_structure": "a calculated one from the Alexandria database"}, "ground_state": {"method": "r²SCAN", "program": "dft", "energy_above_hull_meV_per_atom": 39, "band_gap_eV": 0.0, "band_gap_with_spin_orbit_eV": 0.0, "magnetic_order": "ferromagnetic", "kind_of_order_is_decided_in_this_method": false}, "notes_on_the_results": {"notes": ["Both edges belong to the minority spin.", "The structure was relaxed as a metal's, since r²SCAN leaves it no gap.", "The remaining notes are on the crystal's structure and ground state.", "The magnetic order is undecided, since the lowest states are too close to rank with confidence.", "The ground state's Fermi level lies about 0.2 eV below a gap of about 2.9 eV, with 2 holes between them for every 22 atoms."]}, "run_times": {"this_property": ["HSE06 single point with band energies, 2 runs (22 atoms, 50 k-points, spin-polarised): 2.0 min (bands at 4 k-points) and 2.8 min (bands at 3 k-points) on 16 vCPUs."]}}